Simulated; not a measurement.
{"formula": "Co2MnAl", "space_group": "P4/mmm", "property": "magnetic moments under pressure", "method": {"name": "r²SCAN, from cells of slightly less and more volume with the shape and atoms relaxed, at 0 K", "program": "dft", "known_error": "In our tests of r²SCAN on three strongly magnetic metals, the net moment's fall with pressure was within 12% of the measured one in two of them, but three times too small in YFe₂, and in 29 crystals whose d ln m/d ln V was 1 or more, another meta-GGA found no magnetic order in half, and typically differed by a factor of two in the rest."}, "notes": ["The remaining notes are on the crystal's structure and ground state.", "r²SCAN puts the magnetic metals Cr, Fe and Co too low in energy beside many of their compounds, so one that has been made can seem unstable, most of all where that element is among its competing phases.", "r²SCAN can give a metal moments that are too large, or that the real one lacks, and can choose the wrong order."], "caution": "The crystal's structure or ground state is in some doubt; see the notes after the results.", "values": {"log_moment_slope_with_log_volume": 0.51, "hydrostatic_bulk_modulus_GPa": 197}, "structure": {"cell": {"a": 3.991, "c": 2.851}, "sites": [["Co", "2e", 0, 0.5, 0.5], ["Mn", "1a", 0, 0, 0], ["Al", "1c", 0.5, 0.5, 0]], "relaxed_in": "r²SCAN", "starting_structure": "a calculated one from the Open Quantum Materials Database"}, "ground_state": {"method": "r²SCAN", "program": "dft", "energy_above_hull_meV_per_atom": 28, "magnetic_order": "ferromagnetic"}, "notes_on_the_results": {"notes": ["With 2% less and more volume (steps of 0.02 in ln V), and the shape and atoms relaxed, in the same magnetic order, the pressure changes by +4.13 and −3.73 GPa, which is a bulk modulus of 197 GPa. Each 1% of volume changes a by 0.34% and c by 0.32%.", "The integral of the spin density's size, which is 1.30 μB per atom, changes by −0.98% when squeezed and by +1.07% when stretched, so d ln m/d ln V is 0.51. The net moment changes by −0.019 and +0.026 μB per formula unit.", "The remaining notes are on the crystal's structure and ground state.", "Another structure of this formula, one from the Materials Project in space group Fm-3m, lies 20 meV per atom below the crystal."]}, "run_times": {"this_property": ["r²SCAN relaxation in a fixed cell, 5 runs (4 atoms, 4,608 k-points, spin-polarised, 1 step): 13 to 15 s each on 16 vCPUs (AMD EPYC), summing to 69 s."]}}